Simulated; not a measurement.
{"series": "CH3CH(CH3)CH(CH3)CH3* → CH3CH(CH3)C(CH3)CH3* + H*, on the clean faces of conductors", "what_changes": "the face", "about": "These values are gathered from the members' own records, and the series may have further members that aren't given here. A pair of members is compared in the methods that have both. The methods disagree on it if two put it in opposite orders, each by more than any stated margin, and it's otherwise too close to tell if one is within that margin. Signs are counted likewise. A percentage is null where the mean size is within the margin. Agreement between methods doesn't show that they're right.", "quantities": [{"quantity": "the reaction's energy, in eV", "methods_and_checks": ["Plane-wave PAW DFT. rev-vdW-DF2 made the structures and vibrations, from starts that learned potentials proposed, and r²SCAN+rVV10, optB88-vdW and RPBE are single points on those structures. optB88-vdW is close kin to rev-vdW-DF2, so their agreement shows little, and RPBE has no dispersion, so it binds large fragments too weakly. A star marks what is adsorbed. Each fragment is alone in its cell on a clean face, where a film that grows is crowded and rough. Energies are electronic, with no zero-point energy unless they say so. Against 9 binding energies of H, O and small molecules on Ru, Rh and Ir, derived from measurements, the mean absolute error was 0.33 eV (29% of the mean size) in rev-vdW-DF2, 0.49 (43%) in r²SCAN+rVV10, 0.33 (29%) in optB88-vdW and 0.29 (25%) in RPBE. In rev-vdW-DF2, all of them were too strong. RPBE's error is mostly that of NH₃ and two alkanes, which it binds too weakly or not at all. In rev-vdW-DF2, 7 differences between them of over 0.2 eV (0.61 on average) were 25% off, and 100% had the right sign. So rev-vdW-DF2 missed our pass mark (0.2 eV and 25%, with differences under 50% off and 85% right in sign). Trends between faces are barely tested. No measured case had a halogen, a precursor or a large ligand, or was on Mo or a compound."], "members": [{"member": "CsCl-type RuSi(110)", "rev-vdW-DF2": 0.7, "r²SCAN+rVV10": 0.74, "optB88-vdW": 0.66, "RPBE": 1.15}, {"member": "Ru(0001)", "rev-vdW-DF2": 0.07, "r²SCAN+rVV10": -0.08, "optB88-vdW": 0.25, "RPBE": 0.73}, {"member": "Ru(10-11)", "rev-vdW-DF2": -0.1, "r²SCAN+rVV10": -0.26, "optB88-vdW": 0.09, "RPBE": 0.53}, {"member": "Ru(10-15)", "rev-vdW-DF2": -0.29, "r²SCAN+rVV10": -0.37, "optB88-vdW": -0.17, "RPBE": 0.04}, {"member": "RuAl(100)", "rev-vdW-DF2": 0.32, "r²SCAN+rVV10": 0.57, "optB88-vdW": 0.26, "RPBE": 0.65}, {"member": "RuAl(110)", "rev-vdW-DF2": 0.24, "r²SCAN+rVV10": 0.04, "optB88-vdW": 0.42, "RPBE": 0.76}], "agreement": {"margin": 0.05, "all methods but RPBE": {"on_each_member's_sign": {"agree": 3, "disagree": 2, "too_close_to_tell": 1}, "on_each_pair's_order": {"agree": 13, "disagree": 1, "too_close_to_tell": 1}}, "all methods": {"on_each_member's_sign": {"agree": 2, "disagree": 2, "too_close_to_tell": 2}, "on_each_pair's_order": {"agree": 12, "disagree": 2, "too_close_to_tell": 1}}, "r²SCAN+rVV10 against rev-vdW-DF2": {"on_each_member's_sign": {"agree": 4, "disagree": 1, "too_close_to_tell": 1}, "on_each_pair's_order": {"agree": 15, "disagree": 0}, "mean_difference": -0.05, "mean_absolute_difference_as_percent_of_the_mean_size": 51.2, "mean_absolute_difference_in_changes_between_members_as_percent_of_their_mean_size": 45.8}, "optB88-vdW against rev-vdW-DF2": {"on_each_member's_sign": {"agree": 5, "disagree": 1}, "on_each_pair's_order": {"agree": 13, "disagree": 1, "too_close_to_tell": 1}, "mean_difference": 0.095, "mean_absolute_difference_as_percent_of_the_mean_size": 44.8, "mean_absolute_difference_in_changes_between_members_as_percent_of_their_mean_size": 30.9}, "RPBE against rev-vdW-DF2": {"on_each_member's_sign": {"agree": 4, "disagree": 1, "too_close_to_tell": 1}, "on_each_pair's_order": {"agree": 12, "disagree": 2, "too_close_to_tell": 1}, "mean_difference": 0.487, "mean_absolute_difference_as_percent_of_the_mean_size": 169.8, "mean_absolute_difference_in_changes_between_members_as_percent_of_their_mean_size": 41.1}}}, {"quantity": "the barrier, as the rise from the reactants to the highest of them, the top and the products, in eV", "methods_and_checks": ["Plane-wave PAW DFT. rev-vdW-DF2 made the structures and vibrations, from starts that learned potentials proposed, and r²SCAN+rVV10, optB88-vdW and RPBE are single points on those structures. optB88-vdW is close kin to rev-vdW-DF2, so their agreement shows little, and RPBE has no dispersion, so it binds large fragments too weakly. A star marks what is adsorbed. Each fragment is alone in its cell on a clean face, where a film that grows is crowded and rough. Energies are electronic, with no zero-point energy unless they say so. Against 15 barriers of small molecules on Ru, Rh, Ir and NiAl, derived from measurements (three are those of functionals that match molecular beams, one of them RPBE), the mean absolute error was 0.41 eV (46% of the mean size) in rev-vdW-DF2, 0.50 (55%) in r²SCAN+rVV10, 0.35 (39%) in optB88-vdW and 0.16 (18%) in RPBE. On average rev-vdW-DF2 put the 7 from the gas 0.56 eV (77%) too low, the 5 splittings on the surface 0.29 eV (31%) too low and the 3 recombinations 0.28 eV (22%) too high. In rev-vdW-DF2, 29 differences between them of over 0.2 eV (0.87 on average) were 58% off, and 86% had the right sign. So rev-vdW-DF2 missed our pass mark (0.2 eV and 25%, with differences under 50% off and 85% right in sign). RPBE met it. Trends between faces are barely tested. No measured case had a halogen, a precursor or a large ligand, or was on Mo or a silicide."], "members": [{"member": "CsCl-type RuSi(110)", "rev-vdW-DF2": 1.37, "r²SCAN+rVV10": 1.43, "optB88-vdW": 1.47, "RPBE": 1.85}, {"member": "Ru(0001)", "rev-vdW-DF2": 0.85, "r²SCAN+rVV10": 0.79, "optB88-vdW": 0.98, "RPBE": 1.35}, {"member": "Ru(10-11)", "rev-vdW-DF2": 0.77, "r²SCAN+rVV10": 0.76, "optB88-vdW": 0.88, "RPBE": 1.11}, {"member": "Ru(10-15)", "rev-vdW-DF2": 0.42, "r²SCAN+rVV10": 0.4, "optB88-vdW": 0.57, "RPBE": 0.8}, {"member": "RuAl(100)", "rev-vdW-DF2": 1.71, "r²SCAN+rVV10": 1.78, "optB88-vdW": 1.8, "RPBE": 2.14}, {"member": "RuAl(110)", "rev-vdW-DF2": 0.97, "r²SCAN+rVV10": 0.96, "optB88-vdW": 1.07, "RPBE": 1.27}], "agreement": {"margin": 0.05, "all methods but RPBE": {"on_each_member's_sign": {"agree": 6, "disagree": 0}, "on_each_pair's_order": {"agree": 14, "disagree": 0, "too_close_to_tell": 1}}, "all methods": {"on_each_member's_sign": {"agree": 6, "disagree": 0}, "on_each_pair's_order": {"agree": 13, "disagree": 1, "too_close_to_tell": 1}}, "r²SCAN+rVV10 against rev-vdW-DF2": {"on_each_member's_sign": {"agree": 6, "disagree": 0}, "on_each_pair's_order": {"agree": 14, "disagree": 0, "too_close_to_tell": 1}, "mean_difference": 0.005, "mean_absolute_difference_as_percent_of_the_mean_size": 3.8, "mean_absolute_difference_in_changes_between_members_as_percent_of_their_mean_size": 10.6}, "optB88-vdW against rev-vdW-DF2": {"on_each_member's_sign": {"agree": 6, "disagree": 0}, "on_each_pair's_order": {"agree": 15, "disagree": 0}, "mean_difference": 0.113, "mean_absolute_difference_as_percent_of_the_mean_size": 11.2, "mean_absolute_difference_in_changes_between_members_as_percent_of_their_mean_size": 4.8}, "RPBE against rev-vdW-DF2": {"on_each_member's_sign": {"agree": 6, "disagree": 0}, "on_each_pair's_order": {"agree": 14, "disagree": 1}, "mean_difference": 0.405, "mean_absolute_difference_as_percent_of_the_mean_size": 39.9, "mean_absolute_difference_in_changes_between_members_as_percent_of_their_mean_size": 17.6}}}]}